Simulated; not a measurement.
{"molecule": "RhF(OH)", "what": "The cross section and rate for the ionisation of fluoro(hydroxo)rhodium by electrons, with its polarisability, in the gas", "formula": "HFORh", "ligands": {"OH": "hydroxo"}, "about": "Each species is calculated as one molecule in vacuum, in its lowest form found. Molecules are chosen to fill series, and some have never been made.", "series": ["The ions of MF(OH), in the gas", "The ions of Rh(OH)X, in the gas", "The ions of RhFX, in the gas", "The ions of RhFₙ(OH), in the gas", "The ions of RhF₂₋ₙ(OH)ₙ, in the gas"], "method": {"structure": "The lowest form found of the neutral, a quartet, from starts that the learned potential OrbMol-v2 proposed. It was relaxed in ωB97X-D3(BJ), in PySCF.", "cross_section": "The binary-encounter-Bethe (BEB) model of Kim and Rudd (Phys. Rev. A 50, 3954), a formula with no fitted constant, on the binding and kinetic energies of Hartree–Fock orbitals from PySCF 2.15.1. Those are in def2-TZVP. The level with the largest share (85%) of the orbital that ωB97X-D3(BJ)'s ion lacks is moved to ωB97M-V's vertical ionisation energy, as is any that lies above that, and the others keep Hartree–Fock's energies, which are often too deep. The rates depend strongly on those levels, so they're rougher than the peak. It's the total over all the ions that a collision gives, but leaves out excitation followed by autoionisation. Orbitals of like energies are listed together. Atoms beyond Ne have that basis uncontracted, and SBKJC core potentials, after Huo and Kim (Chem. Phys. Lett. 319, 576). Ionisation from those cores is left out.", "on_G₀W₀'s_levels": "The same sum, on ωB97X-D3(BJ)'s orbitals in that basis, with their binding energies from PySCF's G₀W₀ (density-fitted, by analytic continuation), and with no level moved. Each estimates a band of the photoelectron spectrum, without spin–orbit coupling, though beyond about 20 eV a real band often breaks up into satellites. Levels that DFT puts deeper than 40 eV only keep DFT's energies, and are marked so. A level's make-up is Löwdin's, in the free atoms' orbitals. Each spin has levels of its own, which only roughly stand for the ion's multiplets.", "dipole_and_polarisability": "ωB97M-V without its VV10 term, in PySCF, with all electrons in x2c-TZVPPall and diffuse functions. The polarisability is the electronic part alone, from the dipole in small static fields."}, "checks_against_measurements": ["On 1 measured peak cross section of a transition metal's compound, BEB on Hartree–Fock's levels is off by 0.30 Å² (2.0%), but that is too few to judge. BEB on G₀W₀'s levels is off by 9.7%.", "The rates, and the cross sections away from the peak, aren't checked.", "On 23 measured first photoelectron bands of transition metals' compounds (mostly closed shells), G₀W₀ is off by a mean of 0.25 eV (2.6%) and at most 0.7 eV, which passes the limit of 5% that was set beforehand. Their deeper levels aren't checked.", "On 16 measured polarisabilities (of hydrides, halides, three metallocenes and OsO4), ωB97M-V is off by a mean of 0.31 Å³ (3.6%), which passes the limit of 6% that was set beforehand, as do its trends. It had no case like this one, so this counts as unchecked."], "doubts": ["Some of these results are doubtful; see the notes after them."], "vertical_ionisation_energy_eV": {"ωB97M-V": 10.15, "PBE0-D3(BJ)": 10.04, "r²SCAN-D4": 9.75, "B2GP-PLYP-D3(BJ)": 10.54, "CCSD(T)": 10.2}, "Hartree–Fock_orbitals_[binding_eV,kinetic_eV,electrons]": [[11.9, 61.8, 1, "moved to the ionisation energy"], [12.2, 66.9, 1], [12.5, 74.8, 2], [13.3, 79.3, 1], [13.7, 69.2, 2], [15.1, 79.1, 2], [15.7, 77.7, 4], [16.3, 74.7, 1], [16.6, 70.8, 1], [18.3, 73.7, 2], [18.5, 57.4, 1], [20.0, 65.3, 1], [35.0, 73.9, 2], [40.4, 105.3, 2], [63.1, 64.9, 1], [64.4, 66.0, 2], [69.6, 65.1, 2], [71.5, 65.9, 1], [102.1, 43.6, 1], [107.3, 43.3, 1], [558.7, 794.4, 2], [713.2, 1013.4, 2]], "BEB_cross_section_Å²": {"12 eV": 0.0774, "15 eV": 0.467, "20 eV": 1.74, "30 eV": 3.99, "50 eV": 6.15, "70 eV": 6.95, "100 eV": 7.24, "200 eV": 6.43, "500 eV": 4.15, "1000 eV": 2.62}, "its_peak": {"eV": 100, "Å²": 7.24}, "BEB_rate_coefficient_for_Maxwellian_electrons_m³_per_s": {"kT = 2 eV": {"value": 7.5e-17, "with_the_methods'_highest_and_lowest_ionisation_energies": [6.7e-17, 8.5e-17]}, "kT = 3 eV": {"value": 7.7e-16, "with_the_methods'_highest_and_lowest_ionisation_energies": [7.3e-16, 8.2e-16]}, "kT = 5 eV": {"value": 6.2e-15, "with_the_methods'_highest_and_lowest_ionisation_energies": [6e-15, 6.4e-15]}, "kT = 10 eV": {"value": 3.9e-14, "with_the_methods'_highest_and_lowest_ionisation_energies": [3.8e-14, 3.9e-14]}}, "on_G₀W₀'s_levels": {"G₀W₀_levels_[binding_eV,kinetic_eV,electrons,make-up]": [[10.1, 75.0, 2, "100% Rh 4d"], [10.3, 61.6, 1, "44% Rh 4d, 24% Rh 5s"], [10.8, 85.7, 1, "43% Rh 4d, 42% O 2p"], [11.3, 86.5, 1, "52% Rh 4d, 24% F 2p"], [11.8, 76.3, 2, "100% Rh 4d"], [12.0, 61.5, 1, "74% O 2p"], [12.4, 67.1, 1, "69% O 2p, 24% F 2p"], [13.5, 75.2, 3, "59% F 2p, 32% O 2p"], [13.8, 74.4, 1, "75% F 2p"], [14.8, 77.4, 2, "64% F 2p"], [15.2, 71.3, 1, "49% Rh 4d, 38% F 2p"], [15.5, 71.7, 1, "37% F 2p, 35% Rh 4d"], [17.5, 58.4, 1, "60% O 2p"], [18.1, 61.4, 1, "52% O 2p, 23% Rh 4d"], [30.4, 74.9, 1, "76% O 2s"], [31.2, 75.9, 1, "77% O 2s"], [34.9, 106.8, 2, "93% F 2s"], [57.2, 65.6, 3, "99% Rh 4p", "DFT's"], [58.8, 65.5, 2, "100% Rh 4p", "DFT's"], [61.1, 65.7, 1, "98% Rh 4p", "DFT's"], [90.7, 43.9, 1, "99% Rh 4s", "DFT's"], [92.9, 44.0, 1, "99% Rh 4s", "DFT's"], [523.4, 793.9, 2, "100% O 1s", "DFT's"], [672.5, 1012.9, 2, "100% F 1s", "DFT's"]], "BEB_cross_section_Å²": {"12 eV": 0.272, "15 eV": 1.19, "20 eV": 3.05, "30 eV": 5.67, "50 eV": 8.06, "70 eV": 8.87, "100 eV": 9.07, "200 eV": 7.85, "500 eV": 4.97, "1000 eV": 3.11}, "its_peak": {"eV": 92, "Å²": 9.08}, "BEB_rate_coefficient_for_Maxwellian_electrons_m³_per_s": {"kT = 2 eV": 1.8e-16, "kT = 3 eV": 1.6e-15, "kT = 5 eV": 1.1e-14, "kT = 10 eV": 5.8e-14}, "agreement": "Its first level, at 10.09 eV, is 1% below ωB97M-V's vertical ionisation energy without its spin–orbit shift. Its peak is 25% above that on Hartree–Fock's levels, and its rate at kT = 3 eV is 107% above theirs."}, "in_ωB97M-V": {"dipole_moment_D": 2.34, "mean_polarisability_Å³": 5.58}, "atoms_in_ωB97X-D3(BJ)_Å": "Rh 0.000 0.000 0.000; F 1.632 -0.312 -0.844; O -1.603 0.382 0.861; H -1.899 1.220 1.223", "notes_on_the_results": {"doubts": ["In the reference determinant of CCSD(T), RhF(OH)⁺ at the neutral's structure is a mixture of spins (⟨S²⟩ is 2.28, against 2.00 for a pure triplet), which makes CCSD(T) and B2GP-PLYP-D3(BJ) less sure."]}, "run_times": ["ωB97X-D3(BJ) relaxations of a neutral species, with its vibrations, and its single points in four functionals and with spin–orbit coupling, and its ions at that structure, its Hartree–Fock orbitals and its dipole in small fields, in PySCF (4 atoms): 549 s on 4 vCPUs (AMD EPYC).", "ωB97X-D3(BJ) single points of a neutral and its cation, with the neutral's Hartree–Fock orbitals and G0W0 levels, in PySCF (4 atoms): 16 s on 4 vCPUs (AMD EPYC)."]}